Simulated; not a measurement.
{"formula": "EuCdGeSe4", "space_group": "Ama2", "property": "relaxed structure and ground state", "method": {"name": "r²SCAN+D3", "program": "dft", "in_general": "The crystal is relaxed with density functional theory in a plane-wave PAW code, using r²SCAN+D3, with spin. That is r²SCAN, a meta-GGA functional, with the D3(BJ) correction for dispersion forces. DFT starts from a learned potential's guess (PET-MAD or PET-OMat) where that lies near the starting structure, and from the starting structure too where the guess goes far. A few collinear magnetic orders are tried wherever a moment survives, and the relaxation keeps the starting symmetry unless such an order lowers it. All this is at 0 K, for perfectly ordered crystals, without zero-point energy, spin–orbit coupling or a Hubbard U. D3 adds an attraction between pairs of atoms, whose strength goes by their elements and their numbers of neighbours. It is used with Becke–Johnson damping and without its three-body term. D4 has one, but its pair terms differ too, since they depend on charges and have other fitted numbers. In the binding between layers, chains or molecules, that difference outweighed the triples in about half of 38 crystals that we compared. For some elements the pairs' strength can change abruptly with the number of neighbours, which put steps of up to 75 meV per atom in the energies of their measured crystals as we scaled the cells. Such steps turned up with Cr, Mn, Fe, Co, Ni, Ge, Mo, Tc, Ru, Pd, In, Sn, W, Re, Tl and Pb, though seldom with some of them.", "caveats": ["r²SCAN can make the volume of a compound of divalent Eu 5% too small. It also binds trivalent Eu too weakly, by about 0.6 eV for each Eu atom beyond its usual error, in our test against measurement."]}, "notes": ["r²SCAN can make the volume of a compound of divalent Eu 5% too small. It also binds trivalent Eu too weakly, by about 0.6 eV for each Eu atom beyond its usual error, in our test against measurement.", "The dispersion term of r²SCAN+D3 can change abruptly with an atom's number of neighbours. As we scaled measured crystals' cells, this put steps of up to 5 meV per atom in the energies of some with Ge. We didn't check this crystal or its elements' references for such a step. One could make its cell and energy wrong."], "caution": "Some of these results are doubtful; see the notes after them.", "structure": {"cell": {"a": 10.653, "b": 10.522, "c": 6.691}, "sites": [["Eu", "4a", 0, 0, 0], ["Cd", "4b", 0.25, 0.1697, 0.4405], ["Ge", "4b", 0.25, 0.282, 0.9882], ["Se", "4b", 0.25, 0.0873, 0.8044], ["Se", "4b", 0.25, 0.4386, 0.7405], ["Se", "8c", 0.0717, 0.2709, 0.2013]], "relaxed_in": "r²SCAN+D3", "starting_structure": "a measured one from the Crystallography Open Database", "before_relaxation": {"space_group": "Ama2", "cell": {"a": 10.752, "b": 10.627, "c": 6.674}, "sites": [["Eu", "4a", 0, 0, 0], ["Cd", "4b", 0.25, 0.1682, 0.4393], ["Ge", "4b", 0.25, 0.2798, 0.9868], ["Se", "4b", 0.25, 0.0885, 0.8016], ["Se", "4b", 0.25, 0.4365, 0.7431], ["Se", "8c", 0.0749, 0.2696, 0.2008]]}}, "values": {"volume_Å3_per_atom": 26.79, "density_g_per_cm3": 5.78, "formation_energy_eV_per_atom": -1.039, "band_gap_eV": 0.17, "least_direct_gap_eV": 0.17, "magnetic_order": "antiferromagnetic", "net_spin_moment_μB_per_formula_unit": 0.0, "largest_atomic_spin_moment_μB": 6.86}, "measured": ["The calculation began from the structure of COD 7701945 (Xing et al., Dalton Transactions, 2019, doi:10.1039/C9DT03755A)."], "notes_on_the_results": {"notes": ["Relaxed EuCdGeSe₄: space group Ama2, 14 atoms in the primitive cell, 26.79 Å³ per atom, 5.78 g/cm³", "Neighbours: Eu has 8 Se at 3.11 to 3.24 Å. Cd has 5 Se (4 at 2.58 to 2.78 and 1 at 3.47 Å) and 1 Ge at 3.25 Å [2 more Se at 3.90 Å]. Ge has 4 Se (1 at 2.34, 2 at 2.38 and 1 at 2.39 Å) [GeSe₄ tetrahedron, angles 104 to 117°]. Se1 has 1 Ge at 2.39 Å, 1 Cd at 2.58 Å (Ge–Se–Cd 101°) and 2 Eu at 3.11 Å. Se2 has 1 Ge at 2.34 Å, 2 Cd at 2.78 and 3.47 Å and 2 Eu at 3.18 Å. Se3 has 1 Ge at 2.38 Å, 1 Cd at 2.70 Å (Ge–Se–Cd 79°) and 2 Eu at 3.22 and 3.24 Å. The shortest Eu–Ge distance is 3.99 Å.", "Formation energy: −1.039 eV per atom, from distorted bcc Eu (space group Cmme, antiferromagnetic in r²SCAN+D3), hcp Cd (space group P6_3/mmc), Ge (space group Fd-3m) and trigonal Se (space group P3_121).", "Magnetism: antiferromagnetic, with no net moment. Spins are opposed in half of the Eu–Eu pairs at 5.33 Å and in all at 6.23 Å. The spins form (120) layers 2.4 Å apart, two up and two down. The pairs that Se bridges at over 140° are Eu–Se–Eu at 6.23 Å (149°), all opposed. The moments within atomic spheres, whose radii are about 0.4 of each atom's shortest bond and so grow with it, are Eu ±6.86 μB.", "This is the lowest state found from nine collinear starts. On the structure relaxed from parallel spins, rougher runs with fewer k-points give the states these energies in meV per Eu, by the share of Eu–Eu pairs that are opposed: this order (half at 5.33 Å and all at 6.23 Å), −2.2; none at 5.33 Å and all at 6.23 Å, −2.1; all at 5.33 Å and all at 6.23 Å, −2.1; all at 5.33 Å and half at 6.23 Å, −2.1; parallel, 0. With the full k-points, and relaxed only where that promised a gain, this state lies 2.1 meV per Eu below parallel spins. This order promised next to none, so its structure is the one to which the parallel start relaxed. The list leaves out further states, from −1.9 up.", "Band gap (r²SCAN+D3): 0.17 eV, direct. That is in the zone of the magnetic cell, which is twice as large as the crystal's primitive cell and folds its bands. But r²SCAN puts europium's filled 4f states too high, so the real gap may be much wider."], "on_the_method": {"caveats": ["Band gap (r²SCAN+D3): 0.17 eV, direct. That is in the zone of the magnetic cell, which is twice as large as the crystal's primitive cell and folds its bands. But r²SCAN puts europium's filled 4f states too high, so the real gap may be much wider."]}}, "run_times": {"this_calculation": ["The learned potential PET-OMat, first guess at the structure, which DFT may not use (14 atoms): 11 s on 4 vCPUs (AMD EPYC).", "r²SCAN+D3 single point (14 atoms, 32 k-points, spin-polarised): 28 s on 4 vCPUs (AMD EPYC).", "r²SCAN+D3 single point, 16 runs (spin-polarised): from 13 s (14 atoms, 96 k-points, light settings) to 1.7 min (28 atoms, 128 k-points) on 16 vCPUs, summing to 9.6 min.", "r²SCAN+D3 relaxation (14 atoms, 108 k-points, spin-polarised, 5 steps): 32 s on 16 vCPUs (AMD EPYC).", "r²SCAN+D3 single point with band energies, 2 runs (28 atoms, 128 k-points, spin-polarised): 71 s (bands at 5 k-points) and 5.6 min (bands at 71 k-points) on 16 vCPUs.", "s-dftd3, D3 dispersion energies at several volumes (14 atoms): 2 s on 4 vCPUs (AMD EPYC).", "Together these used 4.6 vCPU-hours."]}}